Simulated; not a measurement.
{"formula": "GaP", "space_group": "F-43m", "property": "sound speeds, the Debye temperature, and rough estimates of the thermal conductivity", "method": {"name": "Christoffel's equation for sound, starting from the crystal as relaxed in BEEF-vdW", "program": "VASP 6.6.1", "run_in": "BEEF-vdW", "by_quantity": ["Debye temperature, longitudinal speed of sound, transverse speed of sound: BEEF-vdW, from the elastic constants"], "in_general": "The elastic constants, from strained cells in the ground state's own method, give the speeds and the Debye temperature. Cahill's model gives the conductivity of a glass, and Slack's formula a rough one for the crystal, with no scattering calculated and the anharmonicity guessed from Poisson's ratio. In our test on 51 measured crystals, with r²SCAN's elastic constants, Slack's was typically off by a factor of 2.6, either way. The ground state's own program gives the stresses. Our own scripts fit the elastic constants to them, and apply the published formulas."}, "structure": {"cell": {"a": 5.526}, "sites": [["Ga", "4a", 0, 0, 0], ["P", "4c", 0.25, 0.25, 0.25]], "relaxed_in": "BEEF-vdW", "starting_structure": "a measured one from the Crystallography Open Database"}, "values": {"longitudinal_sound_speed_of_a_polycrystal_in_km/s": 5.97, "shear_sound_speed_of_a_polycrystal_in_km/s": 3.58, "Debye_mean_of_the_sound_speeds_in_km/s": 3.93, "highest_sound_speed_in_any_direction_in_km/s": 6.32, "lowest_sound_speed_in_any_direction_in_km/s": 3.02, "acoustic_impedance_of_a_polycrystal_in_MRayl": 23.7, "Debye_temperature_from_the_elastic_constants_in_K": 424, "least_lattice_thermal_conductivity_at_300_K_by_Cahill's_model_in_W/(m_K)": 0.85, "lattice_thermal_conductivity_at_300_K_by_Slack's_formula_in_W/(m_K)": 38.9}, "notes_on_the_results": {"notes": ["Sound, from the elastic constants by VASP's BEEF-vdW: in a polycrystal 5.97 km/s lengthwise and 3.58 in shear, from a bulk modulus of 73.6 GPa, a shear modulus of 50.7 GPa and a density of 3.96 g/cm³. Its acoustic impedance is 23.7 MRayl.", "The three waves' speeds in km/s are 5.54, 4.01 and 4.01 along a. Over all directions they range from 3.02 to 6.32.", "Debye temperature: 424 K, from a mean speed of 3.93 km/s, which is over the single crystal's directions and weights the slowest waves most.", "Cahill's model gives 0.85 W/(m K) at 300 K for the conductivity that its lattice would have as a glass, which is roughly the least that it could have.", "Slack's formula gives 39 W/(m K) at 300 K, for 2 atoms in the primitive cell and a Grüneisen parameter of 1.36, which is only guessed from Poisson's ratio, 0.22. No scattering of phonons was calculated."]}, "run_times": {"this_calculation": ["The learned potential PET-OMat, finite-difference Hessian to precondition DFT's relaxation, 2 runs (2 atoms): 9 to 10 s each on 4 vCPUs (AMD EPYC).", "VASP, BEEF-vdW relaxation in a fixed cell for the elastic constants, 2 runs (2 atoms, 432 k-points, 2 steps): 22 to 28 s each on 16 vCPUs (AMD EPYC).", "Together these used 15 vCPU-minutes."]}}